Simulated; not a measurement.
{"formula": "(NH3OH)3PO4", "space_group": "R3c", "property": "orbital make-up of the electronic states", "method": {"name": "r²SCAN+rVV10, with Löwdin's projections of the states", "program": "our DFT code", "known_error": "In our tests on 61 crystals, our DFT code and VASP agreed within 0.05 eV on a centre and 1 point on a share nine times in ten, but another choice of orbitals often changes a share by 10 to 60% of itself, and typically moves a centre by 0.1 eV, or by 0.3 for an early metal's d and 0.7 for a metal's p."}, "notes": ["Our DFT code projects the states on free atoms' orbitals, made orthogonal by Löwdin's method, and our own script averages over energy, so counts and shares are approximate.", "A shell's centre is the mean energy of the middle 80% of its filled states, over all its element's atoms, and its marks are the means around their 10% and 90% points. Its count includes its share of the bonds, so a formally empty shell has one too.", "What a shell has below the lowest energy that is counted, as in the 2s bands of N, O and F, is left out, so its count can be short.", "Energies are from the valence-band top, and states are counted down to −12 eV. A shell may have gaps between its marks, so its centre is a mean and needn't be a level. Weight in a distant band can pull a mark far out, and the centre too.", "The shares of the highest filled and the lowest empty state are means over any states that are degenerate with them. Those within 0.3 eV can differ, since a flatter band nearby can outweigh that state.", "The remaining notes are on the crystal's structure and ground state.", "In a crystal of molecules, the gap in r²SCAN+rVV10 was typically 35 to 45% narrower than by G₀W₀ in our tests."], "caution": "Some of these results are doubtful; see the notes after them.", "structure": {"cell": {"a": 10.578, "c": 10.915}, "sites": [["N", "18b", 0.0668, 0.5188, 0], ["H", "18b", 0.0555, 0.2643, 0.4057], ["H", "18b", 0.0619, 0.1705, 0.2818], ["H", "18b", 0.1464, 0.4575, 0.6064], ["H", "18b", 0.1542, 0.3612, 0.2798], ["P", "6a", 0, 0, 0.0766], ["O", "6a", 0, 0, 0.2181], ["O", "18b", 0.0267, 0.2735, 0.8795], ["O", "18b", 0.1578, 0.0637, 0.5286]], "relaxed_in": "r²SCAN+rVV10", "starting_structure": "a calculated one from the Materials Cloud three-dimensional crystals database, as copied in the data set Massive Atomic Diversity"}, "values": {"filled_shells": {"N 2p": {"electrons_per_atom": 3.6, "centre_eV": -7.47, "lower_mark_eV": -8.8, "upper_mark_eV": -3.1}, "H 1s": {"electrons_per_atom": 0.4, "centre_eV": -7.28, "lower_mark_eV": -8.9, "upper_mark_eV": -2.8}, "P 3p": {"electrons_per_atom": 1.1, "centre_eV": -4.41, "lower_mark_eV": -6.3, "upper_mark_eV": -2.5}, "O 2p": {"electrons_per_atom": 4.9, "centre_eV": -2.82, "lower_mark_eV": -7.5, "upper_mark_eV": -0.3}}, "shares_within_0.3_eV_of_the_valence_band_top_percent": {"O 2p": 94, "N 2p": 5, "the rest": 1}, "shares_within_0.3_eV_of_the_conduction_band_bottom_percent": {"H 1s": 32, "N 2p": 18, "O 2p": 11, "the rest": 39}, "shares_of_the_highest_filled_state_percent": {"O 2p": 92, "N 2p": 7, "the rest": 1}, "shares_of_the_lowest_empty_state_percent": {"H 1s": 49, "N 2p": 9, "O 2p": 1, "the rest": 41}}, "ground_state": {"method": "r²SCAN+rVV10", "program": "our DFT code", "energy_above_hull_meV_per_atom": 241, "magnetic_order": "none"}, "notes_on_the_results": {"notes": ["The rest of the states lies in shells that aren't named, such as most elements' outer s, or in no orbital, as between the atoms. At the lowest empty state it is so large that the named shells are a poor description."]}, "run_times": {"this_property": ["Our DFT code, r²SCAN+rVV10 single point with density of states (46 atoms, 4×4×4 k-mesh, 8×8×8 k-mesh for the density of states): 69 s on 16 vCPUs (Intel Xeon)."]}}